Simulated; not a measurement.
{"series": "Responses to fields and strains: Fluorite oxides with 8 Sn on cation sites, in a cell of 32 formula units, stress-free", "what_changes": "the host", "about": "These values are gathered from the members' own records, and the series may have further members that aren't given here. A pair of members is compared in the methods that have both. The methods disagree on it if two put it in opposite orders, each by more than any stated margin, and it's otherwise too close to tell if one is within that margin. Signs are counted likewise. A percentage is null where the mean size is within the margin. Agreement between methods doesn't show that they're right.", "quantities": [{"quantity": "the polar phase's mean static permittivity", "methods_and_checks": ["DFT, for one domain at 0 K, from structures that the learned potential PET-MAD proposed. Each functional has its own relaxations. Against measurements, the static permittivity of stress-free cells in r²SCAN+rVV10 had errors of −31 to +145% (8 values) in HfO2 and its alloys and −11 to +27% (6 values) in ZrO2 and its alloys."], "members": [{"member": "HfO2", "r²SCAN+rVV10": 21.8, "PBEsol": 23.1, "LDA": 21.1}, {"member": "ZrO2", "r²SCAN+rVV10": 25.1, "r²SCAN": 26.3, "PBEsol": 26.6, "LDA": 24.4}], "agreement": {"margin": 0.2, "all methods": {"on_each_member's_sign": {"agree": 2, "disagree": 0}, "on_each_pair's_order": {"agree": 1, "disagree": 0}}, "PBEsol against r²SCAN+rVV10": {"on_each_member's_sign": {"agree": 2, "disagree": 0}, "on_each_pair's_order": {"agree": 1, "disagree": 0}, "mean_difference": 1.4, "mean_absolute_difference_as_percent_of_the_mean_size": 6.0, "mean_absolute_difference_in_changes_between_members_as_percent_of_their_mean_size": 6.1}, "LDA against r²SCAN+rVV10": {"on_each_member's_sign": {"agree": 2, "disagree": 0}, "on_each_pair's_order": {"agree": 1, "disagree": 0}, "mean_difference": -0.7, "mean_absolute_difference_as_percent_of_the_mean_size": 3.0, "mean_absolute_difference_in_changes_between_members_as_percent_of_their_mean_size": 0.0}}}, {"quantity": "the polar phase's e33, in C/m²", "methods_and_checks": ["DFT, for one domain at 0 K, from structures that the learned potential PET-MAD proposed. Each functional has its own relaxations. Signs are for an axis along the polarisation, as counted from the fluorite structure. This quantity wasn't checked against measurements in HfO2 or ZrO2."], "members": [{"member": "HfO2", "r²SCAN+rVV10": -2.83, "PBEsol": -2.56, "LDA": -2.13}, {"member": "ZrO2", "r²SCAN+rVV10": -3.11, "r²SCAN": -2.96, "PBEsol": -2.96, "LDA": -2.76}], "agreement": {"margin": 0.015, "all methods": {"on_each_member's_sign": {"agree": 2, "disagree": 0}, "on_each_pair's_order": {"agree": 1, "disagree": 0}}, "PBEsol against r²SCAN+rVV10": {"on_each_member's_sign": {"agree": 2, "disagree": 0}, "on_each_pair's_order": {"agree": 1, "disagree": 0}, "mean_difference": 0.21, "mean_absolute_difference_as_percent_of_the_mean_size": 7.1, "mean_absolute_difference_in_changes_between_members_as_percent_of_their_mean_size": 42.9}, "LDA against r²SCAN+rVV10": {"on_each_member's_sign": {"agree": 2, "disagree": 0}, "on_each_pair's_order": {"agree": 1, "disagree": 0}, "mean_difference": 0.525, "mean_absolute_difference_as_percent_of_the_mean_size": 17.7, "mean_absolute_difference_in_changes_between_members_as_percent_of_their_mean_size": 125.0}}}, {"quantity": "the polar phase's d33 with its plane clamped, in pm/V", "methods_and_checks": ["DFT, for one domain at 0 K, from structures that the learned potential PET-MAD proposed. Each functional has its own relaxations. Signs are for an axis along the polarisation, as counted from the fluorite structure. This quantity wasn't checked against measurements in HfO2 or ZrO2."], "members": [{"member": "HfO2", "r²SCAN+rVV10": -8.18, "PBEsol": -7.58, "LDA": -5.67}, {"member": "ZrO2", "note": "Its own record lists a doubt. The polar phase's softest strain has a modulus of 48 GPa in r²SCAN+rVV10, 27 GPa in r²SCAN, 47 GPa in PBEsol and 68 GPa in LDA, so the constants d that involve it are uncertain.", "r²SCAN+rVV10": -9.59, "r²SCAN": -9.53, "PBEsol": -9.45, "LDA": -8.07}], "agreement": {"margin": 0.05, "all methods": {"on_each_member's_sign": {"agree": 2, "disagree": 0}, "on_each_pair's_order": {"agree": 1, "disagree": 0}}, "PBEsol against r²SCAN+rVV10": {"on_each_member's_sign": {"agree": 2, "disagree": 0}, "on_each_pair's_order": {"agree": 1, "disagree": 0}, "mean_difference": 0.37, "mean_absolute_difference_as_percent_of_the_mean_size": 4.2, "mean_absolute_difference_in_changes_between_members_as_percent_of_their_mean_size": 32.6}, "LDA against r²SCAN+rVV10": {"on_each_member's_sign": {"agree": 2, "disagree": 0}, "on_each_pair's_order": {"agree": 1, "disagree": 0}, "mean_difference": 2.01, "mean_absolute_difference_as_percent_of_the_mean_size": 22.7, "mean_absolute_difference_in_changes_between_members_as_percent_of_their_mean_size": 70.2}}}, {"quantity": "the tetragonal phase's mean static permittivity", "methods_and_checks": ["DFT, for one domain at 0 K, from structures that the learned potential PET-MAD proposed. Each functional has its own relaxations. Against measurements, the static permittivity of stress-free cells in r²SCAN+rVV10 had errors of −31 to +145% (8 values) in HfO2 and its alloys and −11 to +27% (6 values) in ZrO2 and its alloys."], "members": [{"member": "HfO2", "note": "In r²SCAN+rVV10, r²SCAN, PBEsol and HSE06 the tetragonal cell has distorted with the cell's own period, and only 54 to 62% of the Hf and Zr that could have eight bonds keep them. That can halve its permittivity. The other methods are in a less distorted form.", "r²SCAN+rVV10": 40.6, "r²SCAN": 38.3, "PBEsol": 46.8, "LDA": 53.7, "HSE06": 35.9}, {"member": "ZrO2", "note": "In r²SCAN+rVV10, r²SCAN and PBEsol the tetragonal cell has distorted with the cell's own period, and only 58 to 62% of the Hf and Zr that could have eight bonds keep them. That can halve its permittivity. The other methods are in a less distorted form. The tetragonal phase's ions don't respond linearly to fields of ±1 MV/cm in r²SCAN+rVV10, so its linear values may hold only for much smaller ones.", "r²SCAN+rVV10": 43.8, "r²SCAN": 48.5, "PBEsol": 50.9, "LDA": 57.2}], "agreement": {"margin": 0.4, "all methods": {"on_each_member's_sign": {"agree": 2, "disagree": 0}, "on_each_pair's_order": {"agree": 1, "disagree": 0}}, "r²SCAN against r²SCAN+rVV10": {"on_each_member's_sign": {"agree": 2, "disagree": 0}, "on_each_pair's_order": {"agree": 1, "disagree": 0}, "mean_difference": 1.2, "mean_absolute_difference_as_percent_of_the_mean_size": 8.3, "mean_absolute_difference_in_changes_between_members_as_percent_of_their_mean_size": 218.8}, "PBEsol against r²SCAN+rVV10": {"on_each_member's_sign": {"agree": 2, "disagree": 0}, "on_each_pair's_order": {"agree": 1, "disagree": 0}, "mean_difference": 6.65, "mean_absolute_difference_as_percent_of_the_mean_size": 15.8, "mean_absolute_difference_in_changes_between_members_as_percent_of_their_mean_size": 28.1}, "LDA against r²SCAN+rVV10": {"on_each_member's_sign": {"agree": 2, "disagree": 0}, "on_each_pair's_order": {"agree": 1, "disagree": 0}, "mean_difference": 13.3, "mean_absolute_difference_as_percent_of_the_mean_size": 31.4, "mean_absolute_difference_in_changes_between_members_as_percent_of_their_mean_size": 9.4}}}, {"quantity": "the monoclinic phase's mean static permittivity", "methods_and_checks": ["DFT, for one domain at 0 K, from structures that the learned potential PET-MAD proposed. Each functional has its own relaxations. Against measurements, the static permittivity of stress-free cells in r²SCAN+rVV10 had errors of −31 to +145% (8 values) in HfO2 and its alloys and −11 to +27% (6 values) in ZrO2 and its alloys."], "members": [{"member": "HfO2", "r²SCAN+rVV10": 18.3, "r²SCAN": 18.7, "PBEsol": 19.2, "LDA": 17.7, "HSE06": 18.2}, {"member": "ZrO2", "r²SCAN+rVV10": 19.9, "r²SCAN": 20.2, "PBEsol": 21.0, "LDA": 19.9, "HSE06": 19.7}], "agreement": {"margin": 0.2, "all methods": {"on_each_member's_sign": {"agree": 2, "disagree": 0}, "on_each_pair's_order": {"agree": 1, "disagree": 0}}, "r²SCAN against r²SCAN+rVV10": {"on_each_member's_sign": {"agree": 2, "disagree": 0}, "on_each_pair's_order": {"agree": 1, "disagree": 0}, "mean_difference": 0.35, "mean_absolute_difference_as_percent_of_the_mean_size": 1.8, "mean_absolute_difference_in_changes_between_members_as_percent_of_their_mean_size": 6.2}, "PBEsol against r²SCAN+rVV10": {"on_each_member's_sign": {"agree": 2, "disagree": 0}, "on_each_pair's_order": {"agree": 1, "disagree": 0}, "mean_difference": 1.0, "mean_absolute_difference_as_percent_of_the_mean_size": 5.2, "mean_absolute_difference_in_changes_between_members_as_percent_of_their_mean_size": 12.5}, "LDA against r²SCAN+rVV10": {"on_each_member's_sign": {"agree": 2, "disagree": 0}, "on_each_pair's_order": {"agree": 1, "disagree": 0}, "mean_difference": -0.3, "mean_absolute_difference_as_percent_of_the_mean_size": 1.6, "mean_absolute_difference_in_changes_between_members_as_percent_of_their_mean_size": 37.5}, "HSE06 against r²SCAN+rVV10": {"on_each_member's_sign": {"agree": 2, "disagree": 0}, "on_each_pair's_order": {"agree": 1, "disagree": 0}, "mean_difference": -0.15, "mean_absolute_difference_as_percent_of_the_mean_size": 0.8, "mean_absolute_difference_in_changes_between_members_as_percent_of_their_mean_size": 6.2}}}]}